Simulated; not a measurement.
{"formula": "NaF", "space_group": "Fm-3m", "property": "an insulator's optical gap, which is its quasiparticle gap less the exciton's binding", "method": {"name": "G₀W₀ with the Bethe–Salpeter equation, starting from the crystal as relaxed in r²SCAN", "program": "dft", "as_run": ["Optical gap by G₀W₀ and the Bethe–Salpeter equation, in the DFT code, from r²SCAN's states on its structure from r²SCAN. Spin–orbit coupling, phonons and the ions' screening are left out."], "by_quantity": ["optical gap: G₀W₀ and the Bethe–Salpeter equation, for the lowest exciton, which may be dark or indirect"], "in_general": "The lowest singlet exciton's binding energy is taken off G₀W₀'s gap from r²SCAN, which copper can make 1 eV too low. Spin–orbit coupling, phonons and the ions' screening are left out. The result missed 45 measured optical gaps above 3 eV by 0.4 eV on average, against HSE06's 0.8. It was 0.3 eV too high in d⁰ and f⁰ oxides under 5 eV, probably partly because our basis is incomplete, and averaged 0.3 too low above 5 eV. The DFT code calculates the quasiparticle levels and solves the equation. Our own scripts extrapolate both in k-points and basis, subtract the binding from the gap, and use the Wannier–Mott formula for an exciton that is too wide.", "caveats": ["In our tests on seven fluorides this method lay 0.2 to 1.0 eV under the measured optical gap in six, and 1.4 eV over it in K₂SiF₆.", "No parameter was fitted to measurement, but r²SCAN is G₀W₀'s usual start here because it came nearest to measured gaps in tests, which may have included this crystal."]}, "notes": ["Optical gap by G₀W₀ and the Bethe–Salpeter equation, in the DFT code, from r²SCAN's states on its structure from r²SCAN. Spin–orbit coupling, phonons and the ions' screening are left out.", "In our tests on seven fluorides this method lay 0.2 to 1.0 eV under the measured optical gap in six, and 1.4 eV over it in K₂SiF₆."], "structure": {"cell": {"a": 4.594}, "sites": [["Na", "4a", 0, 0, 0], ["F", "4b", 0.5, 0.5, 0.5]], "relaxed_in": "r²SCAN", "starting_structure": "a measured one from the Crystallography Open Database"}, "values": {"optical_gap_by_G₀W₀_and_the_Bethe–Salpeter_equation_in_eV": 10.06, "energy_of_the_lowest_direct_exciton_by_G₀W₀_and_the_Bethe–Salpeter_equation_in_eV": 10.06, "excess_of_the_least_direct_gap_over_the_band_gap_by_G₀W₀_before_the_exciton_in_eV": 0, "binding_energy_of_the_exciton_that_the_optical_gap_counts_in_eV": 1.76, "band_gap_by_G₀W₀_before_the_exciton_in_eV": 11.82, "is_found_to_have_a_dark_or_weak_lowest_exciton_with_no_bright_line_within_0.4_eV_(counted_as_no_if_its_brightness_isn't_calculated)": false}, "notes_on_the_results": {"notes": ["Band gap by G₀W₀: 11.82 eV, direct, at Γ.", "On r²SCAN's bands, all moved by one shift, the equation binds the lowest singlet exciton by 1.98 eV below the least direct gap, with an electronic permittivity of 1.72 in the random-phase approximation, after numerical corrections to the 2.02 and 2.01 eV that meshes of 343 and 729 k-points give. On G₀W₀'s own levels, by a run on a coarse mesh, that becomes 1.76 eV.", "The lowest singlet (3 states alike) is bright.", "Optical gap: 10.06 eV, with a numerical error of about 0.11 eV."], "on_the_method": {"uncertainty_of_the_calculation": {"optical gap": "0.11 eV"}}}, "run_times": {"this_calculation": ["G₀W₀@r²SCAN quasiparticle energies with their ground state, 6 runs (2 atoms): from 1 s (16 k-points, 63 bands, 100 eV screening cutoff) to 40 s (16 k-points, 817 bands, 600 eV screening cutoff) on 4 vCPUs (Intel Xeon), summing to 92 s.", "r²SCAN single point with band energies, 3 runs (2 atoms): from 1 s (7×7×7 k-mesh, bands at 25 k-points) to 3 s (12×12×12 k-mesh, bands at 53 k-points) on 4 vCPUs (Intel Xeon), summing to 5 s.", "r²SCAN DFPT permittivity and Born charges with their ground state (2 atoms, 8×8×8 k-mesh): 2 s on 4 vCPUs (Intel Xeon).", "BSE@r²SCAN singlet and triplet excitons with their ground state and RPA screening, 5 runs (2 atoms): from 3 s (6×6×6 k-mesh, 3 valence and 1 conduction band, 19 empty bands in the screening, 50 eV screening cutoff) to 8 s (9×9×9 k-mesh, 3 valence and 1 conduction band, 19 empty bands in the screening, 50 eV screening cutoff) on 16 vCPUs, summing to 23 s.", "BSE@G₀W₀@r²SCAN singlet exciton with its quasiparticle energies and ground state (2 atoms, 7×7×7 k-mesh, 3 valence and 1 conduction band, 55 empty bands in the screening, 100 eV screening cutoff): 13 s on 16 vCPUs (Intel Xeon).", "Together these used 16 vCPU-minutes."]}}